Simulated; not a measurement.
{"formula": "Ba5Ag2Zn", "space_group": "I4/mcm", "property": "plasma frequency and Fermi velocity", "method": {"name": "r²SCAN", "program": "The DFT code and BoltzTraP2 26.3.1", "known_error": "In our tests on 28 metals, its plasma frequencies missed the measured ones by 13% in the median and were mostly too high, most of all in the magnets Fe and FeSn, at 1.7 and 2.6 times the measured."}, "notes": ["BoltzTraP2 interpolated the bands from 288 irreducible k-points. The sums over the Fermi surface are at 300 K, without spin–orbit coupling. The plasma frequency is Drude's, unscreened. All electrons are taken to have one mean free path λ, which isn't calculated. Correlations that make electrons heavier are left out.", "These are the figures of the magnetic order that is given, and can change much with that order.", "The remaining notes are on the crystal's structure and ground state.", "r²SCAN can give a metal moments that are too large, or that the real one lacks, and can choose the wrong order."], "values": {"plasma_frequency_eV": 1.66, "rms_fermi_velocity_1e5_m_per_s": 2.53, "resistivity_times_mean_free_path_1e-16_ohm_m2": 49.0, "lowest_plasma_frequency_eV": 1.56, "highest_plasma_frequency_eV": 1.71, "resistivity_times_mean_free_path_along_best_axis_1e-16_ohm_m2": 46.7, "resistivity_times_mean_free_path_along_worst_axis_1e-16_ohm_m2": 54.5, "spin_polarisation_of_current_percent": -11}, "structure": {"cell": {"a": 8.91, "c": 16.747}, "sites": [["Ba", "4c", 0, 0, 0], ["Ba", "16l", 0.1725, 0.6725, 0.1433], ["Ag", "8h", 0.3858, 0.8858, 0], ["Zn", "4a", 0, 0, 0.25]], "relaxed_in": "r²SCAN", "starting_structure": "a calculated one from the Alexandria database"}, "ground_state": {"method": "r²SCAN", "program": "dft", "energy_above_hull_meV_per_atom": 28, "magnetic_order": "ferromagnetic"}, "notes_on_the_results": {"notes": ["The plasma frequency is 1.71 eV in the ab plane and 1.56 along c, with a root mean square of 1.66.", "The resistivity times λ is 46.7 × 10⁻¹⁶ Ω m² in the ab plane and 54.5 along c, with a harmonic mean of 49.0.", "The mean plasma frequency is 1.11 eV for the majority spin and 1.24 eV for the minority spin, which add in squares. In these sums the two spins have 0.22 and 0.47 states per eV and atom, with root-mean-square velocities of 2.99 and 2.29 × 10⁵ m/s. With one relaxation time, the current's spin polarisation is 11%, in favour of the minority spin."]}, "run_times": {"this_property": ["r²SCAN single point with band energies, 7 runs (16 atoms, 128 k-points, spin-polarised): from 26 s (bands at 20 k-points) to 2.9 min (bands at 320 k-points) on 16 vCPUs (AMD EPYC), summing to 14 min.", "BoltzTraP2, band interpolation and Boltzmann transport, 4 runs (16 atoms, 21 bands): from 5 s (20 irreducible k-points) to 7 s (288 irreducible k-points) on 4 vCPUs (AMD EPYC), summing to 24 s.", "Together these used 3.7 vCPU-hours."]}}